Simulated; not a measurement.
{"formula": "CuAgZn2", "space_group": "P4/mmm", "property": "relaxed structure and formation energy", "method": {"name": "r²SCAN", "program": "dft", "known_error": "On alloys and other crystals with few anions or none in our tests, it missed measured formation enthalpies by 0.05 eV per atom and volumes by 1.5% on average. Its competing phases and elements may have used one too. Put on one zero, their energies agreed within 0.13 meV per atom in nine of ten, but about one magnetic run in fifty ended in another state."}, "notes": ["A learned potential took the relaxation's first steps, and DFT finished it. No distortion of lower symmetry was looked for, except any that an order of spins or orbitals brings, so the crystal may be unstable against one.", "The hull is built from a list of measured and predicted phases of these elements, in the same method. Most of those were relaxed by a learned potential and then loosely by DFT, which in a few left the potential's cell as it was.", "In our tests the cohesive energies of 22 transition metals missed by 0.4 eV per atom on average, and a compound carries its elements' errors in proportion.", "The states at the Fermi level are averaged over about 0.1 eV.", "The formation energy is relative to fcc Cu, fcc Ag and hcp Zn."], "values": {"formation_energy_eV_per_atom": -0.069, "energy_above_hull_meV_per_atom": 24, "cohesive_energy_eV_per_atom": 2.5, "band_gap_eV": 0.0, "states_at_fermi_level_per_eV_per_atom": 0.22, "unenhanced_sommerfeld_coefficient_mJ_per_K2_per_mol_of_atoms": 0.52, "density_g_per_cm3": 8.98, "volume_Å3_per_atom": 13.97, "magnetic_order": "none", "dimensions_of_bonding": 3, "is_polar": false, "nearest_neighbours_Å": {"Cu–Zn": 2.52, "Ag–Zn": 2.75}, "neighbours": {"Cu": "8 Zn at 2.52 Å and 4 Cu at 2.94 Å", "Ag": "8 Zn at 2.75 Å and 4 Ag at 2.94 Å", "Zn": "4 Cu at 2.52 Å, 4 Ag at 2.75 Å and 5 Zn (1 at 2.87 and 4 at 2.94 Å)"}, "shortest_distances_of_other_pairs_Å": {"Cu–Ag": 3.24}, "lowest_mixture_of_other_formulas": [{"formula": "Cu5Zn8", "space_group": "I-43m", "share_of_atoms": 0.65, "formation_energy_eV_per_atom": -0.126, "structure_is_from": "the Materials Project"}, {"formula": "Ag2Zn", "space_group": "P-62m", "share_of_atoms": 0.3, "formation_energy_eV_per_atom": -0.038, "structure_is_from": "Alexandria"}, {"formula": "Ag", "share_of_atoms": 0.05}], "energy_above_that_mixture_meV_per_atom": 24}, "structure": {"cell": {"a": 2.937, "c": 6.476}, "sites": [["Cu", "1a", 0, 0, 0], ["Ag", "1b", 0, 0, 0.5], ["Zn", "2h", 0.5, 0.5, 0.2215]], "relaxed_in": "r²SCAN", "before_relaxation": {"source": "a calculated one from the Alexandria database", "space_group": "P4/mmm", "cell": {"a": 3.055, "c": 6.275}, "sites": [["Cu", "1a", 0, 0, 0], ["Ag", "1b", 0, 0, 0.5], ["Zn", "2h", 0.5, 0.5, 0.2225]]}}, "notes_on_the_results": {"notes": ["Another structure of this formula, one built by analogy with a form of CuAuZn₂, in space group Pmmn, lies 39 meV per atom above the crystal.", "No lower state came from starting with parallel spins."]}, "run_times": {"relaxation_and_ground_state": ["The learned potential PET-MAD, first guess at the structure, which DFT may not use (4 atoms): 12 s on 4 vCPUs (Intel Xeon).", "r²SCAN single point, 4 runs (4 atoms): from 4 s (192 k-points, spin-polarised) to 7 s (576 k-points, spin-polarised, light settings) on 4 vCPUs (Intel Xeon 6975P-C), summing to 23 s.", "r²SCAN relaxation, 2 runs (4 atoms, 6 steps): 10 s (648 k-points) and 22 s (3,584 k-points) on 4 vCPUs (Intel Xeon 6975P-C).", "r²SCAN single point with band energies (4 atoms, 768 k-points, bands at 325 k-points): 12 s on 4 vCPUs (Intel Xeon Platinum 8375C).", "Together these used 5.3 vCPU-minutes."]}}